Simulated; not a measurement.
{"formula": "C16H12BClN2", "space_group": "P2_1", "property": "electric field gradients and quadrupole couplings", "method": {"name": "r²SCAN+rVV10", "program": "dft", "known_error": "In our tests on 74 crystals, 83 quadrupole couplings of various elements lay typically 10% from the measured ones, and within 25% four times in five, though small ones can be far off."}, "notes": ["The gradients are for atoms at rest. Vzz is the tensor's principal value of largest size. A coupling is the size of eQVzz/h, for the isotope's tabulated quadrupole moment Q (Stone, IAEA, INDC(NDS)-0833, 2021). A site's number counts its element's sites in the structure's order.", "Our tests had no ²H, and no ¹⁴N in a molecule. Where water or a CH₃, NH₃ or NH₄ group turns, a measured coupling is an average, and can be far smaller.", "The remaining notes are on the crystal's structure and ground state.", "In a crystal of molecules, the gap in r²SCAN+rVV10 was typically 35 to 45% narrower than by G₀W₀ in our tests."], "caution": "Some of these results are doubtful; see the notes after them.", "structure": {"cell": {"a": 4.574, "b": 10.213, "c": 13.319, "beta": 97.28}, "sites": [["C", "2a", 0.0092, 0, 0.1072], ["C", "2a", 0.0697, 0.1189, 0.2702], ["C", "2a", 0.0838, 0.9846, 0.0099], ["C", "2a", 0.1387, 0.103, 0.1698], ["C", "2a", 0.1655, 0.6502, 0.3755], ["C", "2a", 0.1992, 0.2192, 0.3304], ["C", "2a", 0.1983, 0.6405, 0.2737], ["C", "2a", 0.287, 0.0702, 0.9742], ["C", "2a", 0.3034, 0.7482, 0.4362], ["C", "2a", 0.3426, 0.1903, 0.1321], ["C", "2a", 0.3955, 0.3054, 0.292], ["C", "2a", 0.3757, 0.7315, 0.2329], ["C", "2a", 0.4144, 0.1709, 0.033], ["C", "2a", 0.4681, 0.292, 0.1955], ["C", "2a", 0.4758, 0.3309, 0.7088], ["C", "2a", 0.4815, 0.837, 0.3935], ["H", "2a", 0.018, 0.4067, 0.0379], ["H", "2a", 0.0886, 0.5634, 0.2276], ["H", "2a", 0.1663, 0.5485, 0.6234], ["H", "2a", 0.146, 0.2307, 0.4069], ["H", "2a", 0.2669, 0.3448, 0.9014], ["H", "2a", 0.2761, 0.7539, 0.5157], ["H", "2a", 0.3481, 0.055, 0.899], ["H", "2a", 0.3726, 0.8567, 0.8324], ["H", "2a", 0.394, 0.7244, 0.1527], ["H", "2a", 0.4093, 0.4117, 0.5572], ["H", "2a", 0.418, 0.7333, 0.993], ["H", "2a", 0.4925, 0.3842, 0.3396], ["B", "2a", 0.2647, 0.4285, 0.754], ["N", "2a", 0.1273, 0.5328, 0.6953], ["N", "2a", 0.1878, 0.4174, 0.8541], ["Cl", "2a", 0.0516, 0.0361, 0.5709]], "relaxed_in": "r²SCAN+rVV10", "starting_structure": "a measured one from the Crystallography Open Database"}, "values": {"sites": {"C1": {"Vzz_1e21_V_per_m2": -2.85, "asymmetry": 0.68}, "C2": {"Vzz_1e21_V_per_m2": -2.83, "asymmetry": 0.65}, "C3": {"Vzz_1e21_V_per_m2": 1.25, "asymmetry": 0.37}, "C4": {"Vzz_1e21_V_per_m2": 1.74, "asymmetry": 0.23}, "C5": {"Vzz_1e21_V_per_m2": -3.74, "asymmetry": 0.73}, "C6": {"Vzz_1e21_V_per_m2": 1.3, "asymmetry": 0.45}, "C7": {"Vzz_1e21_V_per_m2": 2.51, "asymmetry": 0.28}, "C8": {"Vzz_1e21_V_per_m2": 3.03, "asymmetry": 0.22}, "C9": {"Vzz_1e21_V_per_m2": 2.39, "asymmetry": 0.3}, "C10": {"Vzz_1e21_V_per_m2": 2.96, "asymmetry": 0.24}, "C11": {"Vzz_1e21_V_per_m2": 3.1, "asymmetry": 0.19}, "C12": {"Vzz_1e21_V_per_m2": 3.08, "asymmetry": 0.17}, "C13": {"Vzz_1e21_V_per_m2": 1.62, "asymmetry": 0.56}, "C14": {"Vzz_1e21_V_per_m2": 1.75, "asymmetry": 0.49}, "C15": {"Vzz_1e21_V_per_m2": 3.4, "asymmetry": 0.48}, "C16": {"Vzz_1e21_V_per_m2": 3.05, "asymmetry": 0.16}, "H1": {"Vzz_1e21_V_per_m2": 2.85, "asymmetry": 0.1, "isotope": "2H", "quadrupole_coupling_size_MHz": 0.197, "highest_NQR_line_MHz": 0.153}, "H2": {"Vzz_1e21_V_per_m2": 2.89, "asymmetry": 0.07, "isotope": "2H", "quadrupole_coupling_size_MHz": 0.2, "highest_NQR_line_MHz": 0.153}, "H3": {"Vzz_1e21_V_per_m2": 3.73, "asymmetry": 0.16, "isotope": "2H", "quadrupole_coupling_size_MHz": 0.258, "highest_NQR_line_MHz": 0.204}, "H4": {"Vzz_1e21_V_per_m2": 2.92, "asymmetry": 0.1, "isotope": "2H", "quadrupole_coupling_size_MHz": 0.202, "highest_NQR_line_MHz": 0.157}, "H5": {"Vzz_1e21_V_per_m2": 3.63, "asymmetry": 0.16, "isotope": "2H", "quadrupole_coupling_size_MHz": 0.251, "highest_NQR_line_MHz": 0.198}, "H6": {"Vzz_1e21_V_per_m2": 2.88, "asymmetry": 0.08, "isotope": "2H", "quadrupole_coupling_size_MHz": 0.199, "highest_NQR_line_MHz": 0.153}, "H7": {"Vzz_1e21_V_per_m2": 2.88, "asymmetry": 0.07, "isotope": "2H", "quadrupole_coupling_size_MHz": 0.199, "highest_NQR_line_MHz": 0.153}, "H8": {"Vzz_1e21_V_per_m2": 2.95, "asymmetry": 0.09, "isotope": "2H", "quadrupole_coupling_size_MHz": 0.204, "highest_NQR_line_MHz": 0.157}, "H9": {"Vzz_1e21_V_per_m2": 2.9, "asymmetry": 0.07, "isotope": "2H", "quadrupole_coupling_size_MHz": 0.201, "highest_NQR_line_MHz": 0.154}, "H10": {"Vzz_1e21_V_per_m2": 2.85, "asymmetry": 0.09, "isotope": "2H", "quadrupole_coupling_size_MHz": 0.197, "highest_NQR_line_MHz": 0.152}, "H11": {"Vzz_1e21_V_per_m2": 2.87, "asymmetry": 0.09, "isotope": "2H", "quadrupole_coupling_size_MHz": 0.198, "highest_NQR_line_MHz": 0.153}, "H12": {"Vzz_1e21_V_per_m2": 2.89, "asymmetry": 0.05, "isotope": "2H", "quadrupole_coupling_size_MHz": 0.2, "highest_NQR_line_MHz": 0.153}, "B": {"Vzz_1e21_V_per_m2": 2.82, "asymmetry": 0.3, "isotope": "11B", "quadrupole_coupling_size_MHz": 2.76, "highest_NQR_line_MHz": 1.4}, "N1": {"Vzz_1e21_V_per_m2": -5.61, "asymmetry": 0.83, "isotope": "14N", "quadrupole_coupling_size_MHz": 2.77, "highest_NQR_line_MHz": 2.65}, "N2": {"Vzz_1e21_V_per_m2": -5.65, "asymmetry": 0.81, "isotope": "14N", "quadrupole_coupling_size_MHz": 2.79, "highest_NQR_line_MHz": 2.66}, "Cl": {"Vzz_1e21_V_per_m2": 33.9, "asymmetry": 0.11, "Vzz_axis": "towards a neighbouring C", "isotope": "35Cl", "quadrupole_coupling_size_MHz": 66.9, "highest_NQR_line_MHz": 33.5}}}, "ground_state": {"method": "r²SCAN+rVV10", "program": "dft", "energy_above_hull_meV_per_atom": 208, "magnetic_order": "none"}, "notes_on_the_results": {"notes": ["Among the atoms of Cl, Vzz lies along 2 different directions.", "By Löwdin's projections, Cl's p orbital along the axis of Vzz holds 1.29 electrons, and the two across it 1.93 each on average. These counts move charge from anions to cations, so they compare only between sites with like neighbours, and to about 0.03 electron. In our tests such counts followed large changes of a gradient, but not always those of about 10%.", "Where the asymmetry is near 1, Vzz's sign and axis say little.", "The remaining notes are on the crystal's structure and ground state.", "Its volume ends 6% smaller than in the measured structure from which it began. The calculation leaves out thermal and zero-point expansion."]}, "run_times": {"this_property": ["r²SCAN+rVV10 single point with electric field gradients (64 atoms, 72 k-points): 29 s on 16 vCPUs (Intel Xeon).", "r²SCAN+rVV10 single point (64 atoms, 72 k-points): 47 s on 16 vCPUs (Intel Xeon).", "Together these used 20 vCPU-minutes."]}}